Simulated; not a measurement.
{"formula": "W3Ni3C", "space_group": "Fd-3m", "property": "relaxed structure and formation energy", "method": {"name": "r²SCAN", "program": "our DFT code", "known_error": "On alloys and other crystals with few anions or none in our tests, it missed measured formation enthalpies by 0.05 eV per atom and volumes by 1.5% on average. Its competing phases and elements may have used any of our builds. Put on one zero, their energies agreed within 0.13 meV per atom in nine of ten, but about one magnetic run in fifty ended in another state."}, "notes": ["A learned potential took the relaxation's first steps, and DFT finished it. No distortion of lower symmetry was looked for, except any that an order of spins or orbitals brings, so the crystal may be unstable against one.", "The values with spin–orbit coupling rest on a further run, with no atom moved. All the others leave it out. In our tests on six compounds, our DFT code and VASP differed by 0.01 eV per atom on average in the coupling's effect on the formation energy.", "The hull is built from a list of measured and predicted phases of these elements, in the same method. Most of those were relaxed by a learned potential and then loosely by DFT, which in a few left the potential's cell as it was.", "In our tests the cohesive energies of 22 transition metals missed by 0.4 eV per atom on average, and a compound carries its elements' errors in proportion.", "The states at the Fermi level are averaged over about 0.1 eV.", "A label such as Ni1 counts that element's sites, in the structure's order.", "The formation energy is relative to bcc W, ferromagnetic fcc Ni and graphite.", "Our list of phases has no other structure of this formula, so none was compared.", "The relaxed crystal is itself among the listed phases, one from the Materials Project."], "structure": {"origin_choice": 2, "cell": {"a": 11.009}, "sites": [["W", "48f", 0.4156, 0.125, 0.125], ["Ni", "16c", 0, 0, 0], ["Ni", "32e", 0.2094, 0.2094, 0.2094], ["C", "16d", 0.5, 0.5, 0.5]], "relaxed_in": "r²SCAN", "before_relaxation": {"source": "a calculated one from the Open Quantum Materials Database", "space_group": "Fd-3m", "origin_choice": 2, "cell": {"a": 11.102}, "sites": [["W", "48f", 0.4186, 0.125, 0.125], ["Ni", "16c", 0, 0, 0], ["Ni", "32e", 0.2095, 0.2095, 0.2095], ["C", "16d", 0.5, 0.5, 0.5]]}}, "values": {"formation_energy_eV_per_atom": -0.015, "energy_above_hull_meV_per_atom": 75, "cohesive_energy_eV_per_atom": 6.51, "band_gap_eV": 0.0, "states_at_fermi_level_per_eV_per_atom": 0.86, "unenhanced_sommerfeld_coefficient_mJ_per_K2_per_mol_of_atoms": 2.02, "density_g_per_cm3": 14.73, "volume_Å3_per_atom": 11.91, "magnetic_order": "none", "formation_energy_with_spin_orbit_eV_per_atom": -0.004, "band_gap_with_spin_orbit_eV": 0.0, "states_at_fermi_level_with_spin_orbit_per_eV_per_atom": 0.88, "dimensions_of_bonding": 3, "is_polar": false, "nearest_neighbours_Å": {"W–C": 2.16, "Ni–Ni": 2.39}, "neighbours": {"W": "2 C at 2.16 Å (129° apart), 6 Ni (4 at 2.62 and 2 at 2.67 Å) and 8 W (4 at 2.82 and 4 at 3.26 Å)", "Ni1": "6 Ni at 2.39 Å and 6 W at 2.67 Å [icosahedron]", "Ni2": "6 Ni (3 at 2.39 and 3 at 2.63 Å) and 6 W at 2.62 Å [icosahedron]", "C": "6 W at 2.16 Å [CW₆ octahedron, angles 82 to 98°]"}, "lowest_mixture_of_other_formulas": [{"formula": "WNi3", "space_group": "Pmmn", "share_of_atoms": 0.571, "formation_energy_eV_per_atom": -0.068, "structure_is_by_analogy": true}, {"formula": "WC", "space_group": "P-6m2", "share_of_atoms": 0.286, "formation_energy_eV_per_atom": -0.177, "structure_is_from": "the Materials Project"}, {"formula": "W", "share_of_atoms": 0.143}], "energy_above_that_mixture_meV_per_atom": 75}, "notes_on_the_results": {"notes": ["No lower state came from starting with parallel or opposed spins. The first, coarse run had moments, which died in the relaxation."]}, "run_times": {"relaxation_and_ground_state": ["The learned potential PET-OMat, first guess at the structure, which DFT may not use (28 atoms): 8 s on 4 vCPUs (AMD EPYC).", "Our DFT code, r²SCAN single point, 15 runs (28 atoms): from 9 s (5×5×5 k-mesh, light settings) to 6.5 min (5×5×5 k-mesh, spin-polarised, light settings) on 4 vCPUs, summing to 15 min.", "Our DFT code, r²SCAN single point, 3 runs: from 10 s (28 atoms, 7×7×7 k-mesh) to 62 s (56 atoms, 64 k-points, spin-polarised, light settings) on 16 vCPUs (AMD EPYC), summing to 84 s.", "Our DFT code, r²SCAN single point, 2 runs (spin-polarised, light settings): 4 s (56 atoms, 64 k-points) and 5 s (28 atoms, 5×5×5 k-mesh) on one H100 GPU.", "Our DFT code, r²SCAN relaxation (28 atoms, 5×5×5 k-mesh, spin-polarised, 7 steps): 4 s on one H100 GPU.", "Our DFT code, r²SCAN relaxation (28 atoms, 5×5×5 k-mesh, spin-polarised, 7 steps): 39 s on 16 vCPUs (Intel Xeon).", "Our DFT code, r²SCAN single point with band energies (28 atoms, 5×5×5 k-mesh, bands at 47 k-points): 27 s on 4 vCPUs (AMD EPYC 9R45).", "Our DFT code, r²SCAN single point with density of states (28 atoms, 4×4×4 k-mesh, 8×8×8 k-mesh for the density of states): 32 s on 4 vCPUs (Intel Xeon Platinum 8488C).", "Our DFT code, r²SCAN+SOC single point with density of states (28 atoms, 4×4×4 k-mesh, 8×8×8 k-mesh for the density of states): 84 s on 4 vCPUs (AMD EPYC 9R45).", "Together these used 1.7 vCPU-hours and 13 s of an H100."]}}